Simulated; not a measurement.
{"formula": "SrCo2(AsO4)2", "space_group": "R-3", "property": "Bader charges", "method": {"name": "r²SCAN+U (U = 2.3 eV on Co), with Bader's analysis of the density", "program": "our DFT code", "known_error": "In our tests on over 100 crystals, our DFT code's and VASP's mean charges of an element differed by 0.01 e in the median, and by about 0.3 e at most, in perchlorates, where our DFT code's match a calculation with all the electrons."}, "notes": ["A Bader charge is not an oxidation state: in a salt it's usually smaller, and in an alloy it also counts how the atoms share the space.", "Our own script averages the atoms' charges, and gives any maximum of the density on a bond between two like atoms of a non-metal or metalloid to those atoms.", "The remaining notes are on the crystal's structure and ground state.", "In our tests on oxides, the gap in r²SCAN with a U missed measured ones by 0.5 eV on average, and was about as often too wide as too narrow.", "r²SCAN+U can choose the wrong magnetic order, or give one to a crystal that really has none."], "caution": "The crystal's structure or ground state is in some doubt; see the notes after the results.", "values": {"mean_charges_e": {"Sr": 1.71, "Co": 1.45, "As": 2.76, "O": -1.27}, "mean_basin_volumes_Å3": {"Sr": 18.0, "Co": 8.7, "As": 7.7, "O": 13.6}}, "structure": {"cell": {"a": 4.996, "c": 22.101}, "sites": [["Sr", "3a", 0, 0, 0], ["Co", "6c", 0, 0, 0.1723], ["As", "6c", 0, 0, 0.4201], ["O", "6c", 0, 0, 0.3452], ["O", "18f", 0.0005, 0.3514, 0.778]], "relaxed_in": "r²SCAN+U (U = 2.3 eV on Co)", "starting_structure": "a calculated one from the Open Quantum Materials Database"}, "ground_state": {"method": "r²SCAN+U", "program": "our DFT code", "energy_above_hull_meV_per_atom": 19, "magnetic_order": "ferromagnetic", "kind_of_order_is_decided_in_this_method": false}, "notes_on_the_results": {"notes": ["The remaining notes are on the crystal's structure and ground state.", "The crystal lies 19 meV per atom above another structure of this formula, one from the Materials Project in space group P-1.", "The magnetic order is undecided, since the lowest states are too close to rank with confidence.", "The gap depends on the order: in r²SCAN+U and on the same k-points, another state, with opposed spins and no net moment, has a gap that is 0.09 eV wider."]}, "run_times": {"this_property": ["Our DFT code, r²SCAN+U single point with Bader charges (13 atoms, 256 k-points, spin-polarised): 17 s on 16 vCPUs (AMD EPYC)."]}}